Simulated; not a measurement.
{"formula": "RhTiRuSe4", "space_group": "Cm", "property": "orbital make-up of the electronic states", "method": {"name": "r²SCAN, with Löwdin's projections of the states", "program": "our DFT code", "known_error": "In our tests on 61 crystals, our DFT code and VASP agreed within 0.05 eV on a centre and 1 point on a share nine times in ten, but another choice of orbitals often changes a share by 10 to 60% of itself, and typically moves a centre by 0.1 eV, or by 0.3 for an early metal's d and 0.7 for a metal's p."}, "notes": ["Our DFT code projects the states on free atoms' orbitals, made orthogonal by Löwdin's method, and our own script averages over energy, so counts and shares are approximate.", "A shell's centre is the mean energy of the middle 80% of its filled states, over all its element's atoms, and its marks are the means around their 10% and 90% points. Its count includes its share of the bonds, so a formally empty shell has one too.", "Energies are from the Fermi level, and states are counted down to −12 eV, or −17 for Ti 3d and Se 4p. A shell may have gaps between its marks, so its centre is a mean and needn't be a level. Weight in a distant band can pull a mark far out, and the centre too.", "Densities of states are of both spins, and are converged to about 5%, except beside narrow peaks and in dips. Those at the Fermi level are averaged over about 0.1 eV, so beside a steep edge they take in its tail.", "The rest of the states lies in shells that aren't named, such as most elements' outer s, or in no orbital, as between the atoms. Most metals' empty p shells aren't projected on, so their neighbours' counts and shares take in part of that weight.", "These states are calculated without spin–orbit coupling, which would split Se 4p."], "caution": "The crystal's structure or ground state is in some doubt; see the notes after the results.", "structure": {"cell": {"a": 12.771, "b": 3.643, "c": 6.2, "beta": 116.24}, "sites": [["Rh", "2a", 0, 0, 0], ["Ti", "2a", 0.4778, 0, 0.3819], ["Ru", "2a", 0.7207, 0, 0.6901], ["Se", "2a", 0.0993, 0, 0.7175], ["Se", "2a", 0.3708, 0, 0.6807], ["Se", "2a", 0.6302, 0, 0.2445], ["Se", "2a", 0.8431, 0, 0.1349]], "relaxed_in": "r²SCAN", "starting_structure": "a calculated one from the Open Quantum Materials Database"}, "values": {"filled_shells": {"Rh 4d": {"electrons_per_atom": 8.1, "centre_eV": -3.12, "lower_mark_eV": -5.5, "upper_mark_eV": -1.3}, "Ti 3d": {"electrons_per_atom": 2.8, "centre_eV": -2.92, "lower_mark_eV": -7.4, "upper_mark_eV": -0.4}, "Ru 4d": {"electrons_per_atom": 7.2, "centre_eV": -2.52, "lower_mark_eV": -5.6, "upper_mark_eV": -0.8}, "Se 4p": {"electrons_per_atom": 4.3, "centre_eV": -4.45, "lower_mark_eV": -6.5, "upper_mark_eV": -1.8}}, "states_at_the_fermi_level_per_eV_per_atom": 0.56, "mean_states_per_eV_per_atom_in_ranges_from_the_fermi_level": {"−1.5 to 0 eV": 0.61, "−0.3 to 0 eV": 0.43, "0 to 0.3 eV": 0.67, "0 to 1.5 eV": 0.78}, "shares_at_the_fermi_level_percent": {"Ti 3d": 31, "Ru 4d": 21, "Rh 4d": 21, "Se 4p": 20, "the rest": 6}, "states_at_the_fermi_level_per_eV_per_atom_of_its_element": {"Rh 4d": 0.82, "Ti 3d": 1.21, "Ru 4d": 0.84, "Se 4p": 0.2}}, "ground_state": {"method": "r²SCAN", "program": "our DFT code", "energy_above_hull_meV_per_atom": 61, "magnetic_order": "ferromagnetic", "kind_of_order_is_decided_in_this_method": false}, "notes_on_the_results": {"notes": ["Within 1.5 eV of the Fermi level the density of states, per eV and atom and averaged over about 0.1 eV, is highest (1.09) at −1.20 eV. It stays above half of that from −2.68 to −0.78 eV, which reaches beyond those 1.5 eV. Within 1.5 eV of the Fermi level it is lowest (0.073) at −0.45 eV.", "The remaining notes are on the crystal's structure and ground state.", "The magnetic order is undecided, since the lowest states are too close to rank with confidence. DFT often gives a metal weak moments that the real one lacks, so this one's may not be real."]}, "run_times": {"this_property": ["Our DFT code, r²SCAN single point with density of states (7 atoms, 700 k-points, 4,332-point k-mesh for the density of states, spin-polarised): 3.9 min on 16 vCPUs (AMD EPYC)."]}}